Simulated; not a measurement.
{"formula": "Cs2CuSbBr6", "space_group": "Fm-3m", "property": "spin–orbit splittings at the band edges", "method": {"name": "r²SCAN with spin–orbit coupling", "program": "dft", "known_error": "In our tests on 11 semiconductors with no atom heavier than tellurium, r²SCAN's split-off energies were typically 5% under the measured ones (in Carrier and Wei, arXiv:cond-mat/0403409), while its gaps are usually too narrow, and its spin splittings have had only one test against measurement (Sakano et al., arXiv:1205.3005)."}, "notes": ["The bands, and so the gap, were made self-consistent with spin–orbit coupling, with no atom moved.", "The crystal has an inversion, which with time reversal keeps every level twofold, so no band's spins are split.", "The remaining notes are on the crystal's structure and ground state.", "r²SCAN binds monovalent Cu in halides too weakly against divalent Cu and the metal, by 0.3 to 0.5 eV for each Cu atom in our tests against measurement. So it makes the real CuCl, CuBr and CuI unstable, and halides with less Cu too stable.", "r²SCAN+rVV10 puts Cu's and Ag's filled d levels too high, so such a compound's gap is typically 1 to 2 eV too narrow, and can close."], "values": {"r²SCAN_gap_without_the_coupling_eV": 0.48, "r²SCAN_gap_with_the_coupling_eV": 0.46, "valence_top_at": "X", "conduction_bottom_at": "L", "valence_spin_splitting_meV": 0, "valence_spin_splitting_coefficient_α_eV_Å": 0, "conduction_spin_splitting_meV": 0, "conduction_spin_splitting_coefficient_α_eV_Å": 0}, "structure": {"cell": {"a": 10.853}, "sites": [["Cs", "8c", 0.25, 0.25, 0.25], ["Cu", "4a", 0, 0, 0], ["Sb", "4b", 0.5, 0.5, 0.5], ["Br", "24e", 0.2413, 0, 0]], "relaxed_in": "r²SCAN+rVV10", "starting_structure": "a calculated one from the Alexandria database"}, "ground_state": {"method": "r²SCAN+rVV10", "program": "dft", "energy_above_hull_meV_per_atom": 18, "magnetic_order": "none"}, "notes_on_the_results": {"notes": ["Without the coupling, neither edge is a threefold level that lies clear of the other bands, so no split-off energy is given."]}, "run_times": {"this_property": ["r²SCAN single point, 2 runs (10 atoms): 4 s (3×3×3 k-mesh) and 7 s (5×5×5 k-mesh) on 4 vCPUs (Intel Xeon).", "r²SCAN single point with band energies, 3 runs (10 atoms, 4×4×4 k-mesh): from 14 s (bands at 31 k-points) to 17 s (bands at 30 k-points) on 4 vCPUs (Intel Xeon), summing to 46 s.", "r²SCAN+SOC single point with band energies (10 atoms, 4×4×4 k-mesh, with a search for the band edges over many further k-points): 18 s on 16 vCPUs (Intel Xeon).", "Together these used 8.6 vCPU-minutes."]}}